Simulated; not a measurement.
{"formula": "Zn2TeSe", "space_group": "R3m", "property": "lattice thermal conductivity", "of": {"temperature_K": 300}, "method": {"name": "the phonons' Boltzmann equation with three-phonon, four-phonon and isotope scattering, and wave-like tunnelling between branches, on forces from r²SCAN+rVV10", "program": "The DFT code, phono3py 4.13 and FourPhonon 1.3, with our own scripts for the force constants", "known_error": "In our test of r²SCAN near 300 K on 44 crystals that are bonded in three dimensions, it lay typically 13% above single crystals' measured values and 50% above polycrystals', and one in ten was off by a factor of 2."}, "notes": ["Te and Se are ordered here on sites with like surroundings, over which a real sample may mix them at random. The conductivity is the ordered model's. Scattering by disorder is left out, so the disordered alloy's may be several times lower, above all where it mixes unlike masses.", "The conductivity is a mean over directions, for the perfect lattice as it is at 0 K, whether or not that survives to this temperature.", "The force constants were fitted to the forces in 150 randomly displaced supercells, with Born charges found by perturbation theory with r²SCAN.", "The strongest bonds set the cubic forces' share, which says little of a loosely held atom.", "The carriers' medians are weighted by the heat that each mode carries, and that of the free path needn't be the product of the other two. These medians follow whichever modes still carry the heat, so more scattering can raise them.", "Branches are counted from the lowest at each wavevector.", "The phonons' mesh has 3,249 wavevectors, and a listed mode's share of the heat is that of all its equivalent wavevectors together. The modes nearest Γ also stand for the longer waves that the mesh misses, so their shares, and those of the lowest frequencies, depend on the mesh. The four-phonon rates are sampled at random, so the lifetime and share of a mode that is scattered mostly that way can be far off.", "Tunnelling between branches is in the conductivity, and is left out of the shares of the heat and of the medians.", "The grains' walls are taken to scatter every phonon. The values by axis within one grain have the bulk crystal's tunnelling.", "An element's sites are numbered in the order in which the structure lists them.", "Wavevectors q are in the reciprocal axes of the conventional cell.", "The values leave out spin–orbit coupling.", "The remaining notes are on the crystal's structure and ground state.", "Without spin–orbit coupling, a narrow gap in r²SCAN+rVV10 of a compound of Sb, Te, Hg or Tl can be too wide as well as too narrow.", "With spin–orbit coupling a gap in r²SCAN+rVV10 is usually too narrow, so it needn't be nearer the real one than the gap without."], "caution": "The crystal's structure or ground state is in some doubt; see the notes after the results.", "structure": {"cell": {"a": 4.151, "c": 20.311}, "sites": [["Zn", "3a", 0, 0, 0], ["Zn", "3a", 0, 0, 0.4894], ["Te", "3a", 0, 0, 0.6189], ["Se", "3a", 0, 0, 0.1201]], "relaxed_in": "r²SCAN+rVV10", "starting_structure": "a calculated one from the Materials Project"}, "values": {"conductivity_W_per_m_K": 12, "conductivity_by_axis_W_per_m_K": {"a": 12, "b": 12, "c": 12}, "isotopically_pure_conductivity_W_per_m_K": 13, "conductivity_in_100_nm_grains_W_per_m_K": 6.0, "conductivity_by_axis_within_one_100_nm_grain_W_per_m_K": {"a": 6.3, "b": 6.3, "c": 5.3}, "frequency_below_which_heat_is_carried_in_100_nm_grains_cm-1": {"50%": 55, "90%": 102}, "percent_of_heat_by_the_lowest_three_branches_in_100_nm_grains": 64, "lattice_thermal_diffusivity_mm2_per_s": 7.7, "isochoric_heat_capacity_MJ_per_m3_K": 1.57, "heat_carriers": {"median_free_path_nm": 99, "median_speed_km_per_s": 2.1, "median_lifetime_ps": 53, "percent_of_heat_capacity_that_carries_half_the_heat": 1.9}, "frequency_below_which_heat_is_carried_cm-1": {"50%": 41, "90%": 80}, "percent_of_heat_by_frequency_cm-1": {"0 to 20": 12, "20 to 40": 34, "40 to 60": 29, "60 to 80": 15, "80 to 100": 4, "100 to 120": 1, "over 120": 4}, "percent_of_heat_by_branch": {"1": 30, "2": 29, "3": 19, "4": 8, "5": 12, "6": 2, "7 to 12": 1}, "modes_that_carry_the_most_heat": [{"branch": 2, "at": "q = (1/19, 0, 0)", "equivalent_wavevectors": 6, "frequency_cm-1": 11, "speed_km_per_s": 2.3, "lifetime_ps": 520, "percent_of_heat": 3.0}, {"branch": 3, "at": "q = (1/19, 0, 1/3)", "equivalent_wavevectors": 6, "frequency_cm-1": 29, "speed_km_per_s": 4.0, "lifetime_ps": 170, "percent_of_heat": 2.8}, {"branch": 1, "at": "q = (1/19, 0, 0)", "equivalent_wavevectors": 6, "frequency_cm-1": 10, "speed_km_per_s": 2.2, "lifetime_ps": 490, "percent_of_heat": 2.5}, {"branch": 3, "at": "q = (1/19, 0, 0)", "equivalent_wavevectors": 6, "frequency_cm-1": 21, "speed_km_per_s": 4.3, "lifetime_ps": 120, "percent_of_heat": 2.5}, {"branch": 3, "at": "q = (0, 1/19, 1/3)", "equivalent_wavevectors": 6, "frequency_cm-1": 31, "speed_km_per_s": 4.1, "lifetime_ps": 140, "percent_of_heat": 2.4}, {"branch": 3, "at": "q = (1/19, 1/19, 1/3)", "equivalent_wavevectors": 12, "frequency_cm-1": 41, "speed_km_per_s": 3.9, "lifetime_ps": 64, "percent_of_heat": 1.6}, {"branch": 3, "at": "q = (1/19, 1/19, 0)", "equivalent_wavevectors": 6, "frequency_cm-1": 35, "speed_km_per_s": 3.9, "lifetime_ps": 120, "percent_of_heat": 1.6}, {"branch": 3, "at": "q = (0, 0, 1/3)", "equivalent_wavevectors": 2, "frequency_cm-1": 25, "speed_km_per_s": 4.5, "lifetime_ps": 140, "percent_of_heat": 1.3}], "heat_capacity_weighted_anharmonic_linewidth_percent_of_frequency": 1.1, "cubic_forces_at_classical_thermal_displacements_percent_of_harmonic": 21, "four_phonon_percent_of_heat_carrying_phonons_scattering": 17, "tunnelling_percent_of_conductivity": 1}, "ground_state": {"method": "r²SCAN+rVV10", "program": "dft", "energy_above_hull_meV_per_atom": 31, "magnetic_order": "none"}, "notes_on_the_results": {"notes": ["The conductivity would be 24% higher without four-phonon scattering, and 2% lower in the relaxation-time approximation.", "Our own correction for the longest sound waves, which phono3py's mesh samples poorly, gives 9% of the conductivity.", "By the fitted force constants, the lowest optical mode at Γ is 47 cm⁻¹, moving the atoms mostly perpendicular to c, with 46% of its kinetic energy on Zn (30% on Zn2 and 16% on Zn1), 27% on Se and 27% on Te; and the lowest mode of the waves that double the cell, at q = (0, 0, 3/2), is 35 cm⁻¹, moving the atoms mostly perpendicular to c, with 59% of its kinetic energy on Te and 37% on Zn (34% on Zn1). Under 40 cm⁻¹ the fit can be off by tens of cm⁻¹, and can hide a weak instability.", "A separate calculation of its harmonic spectrum, by frozen waves, found no imaginary mode at its own wavevectors.", "The remaining notes are on the crystal's structure and ground state.", "Another structure of this formula, one from Alexandria in space group I-42d, lies 17 meV per atom below the crystal."]}, "run_times": {"this_property": ["Drawing of randomly displaced supercells: 1 s on 4 vCPUs (AMD EPYC).", "r²SCAN+rVV10 single point, 131 runs: from 6 s (16 atoms, 2×2×2 k-mesh) to 92 s (28 atoms, 18 k-points) on 4 vCPUs, summing to 50 min.", "r²SCAN+rVV10 single point, 23 runs: from 6 s (32 atoms, 2×2×2 k-mesh) to 11 s (28 atoms, 16 k-points) on 16 vCPUs, summing to 3.1 min.", "r²SCAN DFPT permittivity and Born charges with their ground state (4 atoms, 256 k-points, 864-point k-mesh for the density and further k-points of its own for the field's response): 63 s on 4 vCPUs (AMD EPYC).", "phono3py and FourPhonon, phonon Boltzmann transport with three-phonon scattering and randomly sampled four-phonon processes, after a fit of force constants to given forces (4 atoms, 3,249 three-phonon q-points): 2.7 min on 16 vCPUs (AMD EPYC).", "Together these used 5.0 vCPU-hours."]}}